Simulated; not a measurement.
{"formula": "YPt", "space_group": "Pnma", "property": "surface energy and work function", "of": {"face": "(1 0 0)", "termination": "Y, with Pt at 0.98 Å beneath it as cut"}, "method": {"name": "r²SCAN on a slab", "program": "dft", "known_error": "In our r²SCAN tests, work functions were 0.2 eV too low on average and up to 0.7 (37 faces of 16 crystals), and five elements' mean surface energies within 21% of measurement; compounds' are untested."}, "notes": ["The surface stress is rough: in our test on one face of a metal, it went from 0.8 to 1.9 N/m with the mesh and the thickness.", "The cut breaks 24.1 Y–Pt (2.97 to 3.03 Å) and 16.0 Y–Y (3.70 Å) bonds per nm², for the two new faces together.", "The slab is bare and stoichiometric. A learned potential (PET-OMat) chose its cut and starting positions, from which r²SCAN relaxed it. A reconstruction may have been missed, and no other thickness was tried.", "The values leave out spin–orbit coupling."], "values": {"surface_energy_J_per_m2": 1.44, "work_function_eV": 2.47, "tensile_surface_stress_averaged_over_directions_N_per_m": 1.5, "outer_atoms_move_out_from_slab_middle_A": {"Y": -0.19}}, "structure": {"cell": {"a": 7.079, "b": 4.489, "c": 5.555}, "sites": [["Y", "4c", 0.1823, 0.25, 0.1405], ["Pt", "4c", 0.0433, 0.25, 0.6535]], "relaxed_in": "r²SCAN", "starting_structure": "a calculated one from the Materials Project", "slab": {"atoms": 16, "thickness_A": 14.2, "surface_cell": {"a": 4.49, "b": 5.55, "gamma": 90.0}}}, "ground_state": {"method": "r²SCAN", "program": "dft", "energy_above_hull_meV_per_atom": 0, "magnetic_order": "none"}, "notes_on_the_results": {"notes": ["Another cut of this face gives 1.34 J/m²."]}, "run_times": {"this_property": ["The learned potential PET-OMat, first guess at the structure, which DFT may not use (8 atoms): 8 s on 4 vCPUs (Intel Xeon).", "The learned potential PET-OMat, screening and relaxations of candidate slabs, 3 runs (at most 112 atoms): from 33 s (1 face) to 2.3 min (13 faces) on 16 vCPUs (AMD EPYC), summing to 3.5 min.", "r²SCAN relaxation in a fixed cell, 4 runs (cell with vacuum): from 19 s (16 atoms, 63 k-points, 5 steps) to 40 s (32 atoms, 28 k-points, 4 steps) on 16 vCPUs (AMD EPYC), summing to 2.2 min.", "r²SCAN single point, 7 runs: from 14 s (8 atoms, 1,300 k-points) to 48 s (24 atoms, 104 k-points, cell with vacuum) on 16 vCPUs (AMD EPYC), summing to 3.6 min.", "Together these used 2.5 vCPU-hours.", "These runs were for 4 cuts of its faces together."]}}